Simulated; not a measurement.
{"formula": "C15H15Br2Cu2N3O3", "space_group": "P-1", "property": "orbital make-up of the electronic states", "method": {"name": "r²SCAN+rVV10, with Löwdin's projections of the states", "program": "our DFT code", "known_error": "In our tests on 61 crystals, our DFT code and VASP agreed within 0.05 eV on a centre and 1 point on a share nine times in ten, but another choice of orbitals often changes a share by 10 to 60% of itself, and typically moves a centre by 0.1 eV, or by 0.3 for an early metal's d and 0.7 for a metal's p."}, "notes": ["Our DFT code projects the states on free atoms' orbitals, made orthogonal by Löwdin's method, and our own script averages over energy, so counts and shares are approximate.", "A shell's centre is the mean energy of the middle 80% of its filled states, over all its element's atoms, and its marks are the means around their 10% and 90% points. Its count includes its share of the bonds, so a formally empty shell has one too.", "What a shell has below the lowest energy that is counted, as in the 2s bands of N, O and F, is left out, so its count can be short.", "Energies are from the valence-band top, and states are counted down to −12 eV. A shell may have gaps between its marks, so its centre is a mean and needn't be a level. Weight in a distant band can pull a mark far out, and the centre too.", "The shares of the highest filled and the lowest empty state are means over any states that are degenerate with them. Those within 0.3 eV can differ, since a flatter band nearby can outweigh that state.", "The rest of the states lies in shells that aren't named, such as most elements' outer s, or in no orbital, as between the atoms. Most metals' empty p shells aren't projected on, so their neighbours' counts and shares take in part of that weight.", "These states are calculated without spin–orbit coupling, which would split Br 4p.", "The remaining notes are on the crystal's structure and ground state.", "r²SCAN binds monovalent Cu in halides too weakly against divalent Cu and the metal, by 0.3 to 0.5 eV for each Cu atom in our tests against measurement. So it makes the real CuCl, CuBr and CuI unstable, and halides with less Cu too stable.", "r²SCAN+rVV10 puts Cu's and Ag's filled d levels too high, so such a compound's gap is typically 0.6 to 1.1 eV too narrow, and can close."], "values": {"filled_shells": {"N 2p": {"electrons_per_atom": 3.5, "centre_eV": -5.58, "lower_mark_eV": -9.5, "upper_mark_eV": -2.3}, "H 1s": {"electrons_per_atom": 0.6, "centre_eV": -6.65, "lower_mark_eV": -9.1, "upper_mark_eV": -3.5}, "Cu 3d": {"electrons_per_atom": 9.7, "centre_eV": -1.05, "lower_mark_eV": -3.0, "upper_mark_eV": -0.2}, "C 2p": {"electrons_per_atom": 2.4, "centre_eV": -6.62, "lower_mark_eV": -9.5, "upper_mark_eV": -3.5}, "O 2p": {"electrons_per_atom": 4.0, "centre_eV": -6.23, "lower_mark_eV": -9.8, "upper_mark_eV": -2.9}, "Br 4p": {"electrons_per_atom": 5.6, "centre_eV": -2.69, "lower_mark_eV": -4.1, "upper_mark_eV": -0.7}}, "shares_within_0.3_eV_of_the_valence_band_top_percent": {"Cu 3d": 69, "Br 4p": 19, "N 2p": 4, "C 2p": 2, "O 2p": 1, "the rest": 4}, "shares_within_0.3_eV_of_the_conduction_band_bottom_percent": {"C 2p": 70, "N 2p": 15, "Cu 3d": 4, "O 2p": 3, "H 1s": 2, "Br 4p": 1, "the rest": 4}, "shares_of_the_highest_filled_state_percent": {"Cu 3d": 68, "Br 4p": 19, "N 2p": 5, "C 2p": 2, "O 2p": 1, "the rest": 5}, "shares_of_the_lowest_empty_state_percent": {"C 2p": 71, "N 2p": 14, "Cu 3d": 5, "O 2p": 3, "H 1s": 1, "Br 4p": 1, "the rest": 5}}, "structure": {"cell": {"a": 6.852, "b": 11.087, "c": 11.177, "alpha": 86.79, "beta": 78.51, "gamma": 78.49}, "sites": [["N", "2i", 0.1152, 0.4148, 0.234], ["N", "2i", 0.306, 0.8633, 0.863], ["N", "2i", 0.3907, 0.7865, 0.1754], ["H", "2i", 0.0182, 0.3443, 0.6007], ["H", "2i", 0.1328, 0.4388, 0.415], ["H", "2i", 0.0767, 0.9551, 0.6506], ["H", "2i", 0.0976, 0.8512, 0.2736], ["H", "2i", 0.115, 0.7158, 0.0282], ["H", "2i", 0.1011, 0.5937, 0.6036], ["H", "2i", 0.1435, 0.0392, 0.8307], ["H", "2i", 0.1938, 0.7745, 0.4652], ["H", "2i", 0.2272, 0.3816, 0.6517], ["H", "2i", 0.269, 0.9508, 0.2774], ["H", "2i", 0.3331, 0.3246, 0.015], ["H", "2i", 0.3422, 0.9335, 0.5872], ["H", "2i", 0.4062, 0.0141, 0.765], ["H", "2i", 0.4364, 0.8186, 0.4225], ["H", "2i", 0.47, 0.553, 0.6969], ["Cu", "2i", 0.2026, 0.2389, 0.225], ["Cu", "2i", 0.3954, 0.8577, 0.0158], ["C", "2i", -0.0175, 0.5419, 0.642], ["C", "2i", 0.0629, 0.4045, 0.6595], ["C", "2i", 0.1182, 0.5112, 0.164], ["C", "2i", 0.2008, 0.6347, 0.9794], ["C", "2i", 0.2136, 0.5187, 0.0359], ["C", "2i", 0.2292, 0.9221, 0.668], ["C", "2i", 0.2538, 0.8548, 0.2798], ["C", "2i", 0.2712, 0.9726, 0.7833], ["C", "2i", 0.2847, 0.7707, 0.8059], ["C", "2i", 0.295, 0.6462, 0.8582], ["C", "2i", 0.3181, 0.7838, 0.3899], ["C", "2i", 0.3219, 0.4148, 0.9709], ["C", "2i", 0.3972, 0.5429, 0.7913], ["C", "2i", 0.4139, 0.4266, 0.8489], ["C", "2i", 0.4626, 0.6798, 0.2184], ["O", "2i", 0.0294, 0.6205, 0.2154], ["O", "2i", 0.246, 0.7894, 0.6937], ["O", "2i", 0.41, 0.6619, 0.3402], ["Br", "2i", 0.242, 0.1551, 0.4233], ["Br", "2i", 0.2311, 0.101, 0.0662]], "relaxed_in": "r²SCAN+rVV10", "starting_structure": "a measured one from the Crystallography Open Database"}, "ground_state": {"method": "r²SCAN+rVV10", "program": "our DFT code", "energy_above_hull_meV_per_atom": 257, "magnetic_order": "none"}, "notes_on_the_results": {"notes": ["The remaining notes are on the crystal's structure and ground state.", "Its volume ends 6% smaller than in the measured structure from which it began. The calculation leaves out thermal and zero-point expansion."]}, "run_times": {"this_property": ["Our DFT code, r²SCAN+rVV10 single point with density of states (80 atoms, 36 k-points, 225-point k-mesh for the density of states): 5.2 min on 16 vCPUs (AMD EPYC)."]}}